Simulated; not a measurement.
{"formula": "MnNiSb", "space_group": "F-43m", "property": "sound speeds, the Debye temperature, and rough estimates of the thermal conductivity", "method": {"name": "Christoffel's equation for sound, starting from the crystal as relaxed in r²SCAN", "program": "dft", "run_in": "r²SCAN", "by_quantity": ["Debye temperature, longitudinal speed of sound, transverse speed of sound: r²SCAN, from the elastic constants"], "in_general": "The elastic constants, from strained cells in the ground state's own method, give the speeds and the Debye temperature. Cahill's model gives the conductivity of a glass, and Slack's formula a rough one for the crystal, with no scattering calculated and the anharmonicity guessed from Poisson's ratio. In our test on 51 measured crystals, with r²SCAN's elastic constants, Slack's was typically off by a factor of 2.6, either way. The ground state's own program gives the stresses. Our own scripts fit the elastic constants to them, and apply the published formulas."}, "values": {"longitudinal_sound_speed_of_a_polycrystal_in_km/s": 4.93, "shear_sound_speed_of_a_polycrystal_in_km/s": 2.71, "Debye_mean_of_the_sound_speeds_in_km/s": 3.02, "highest_sound_speed_in_any_direction_in_km/s": 5.0, "lowest_sound_speed_in_any_direction_in_km/s": 2.57, "acoustic_impedance_of_a_polycrystal_in_MRayl": 37.7, "Debye_temperature_from_the_elastic_constants_in_K": 349, "least_lattice_thermal_conductivity_at_300_K_by_Cahill's_model_in_W/(m_K)": 0.79, "lattice_thermal_conductivity_at_300_K_by_Slack's_formula_in_W/(m_K)": null}, "structure": {"cell": {"a": 5.89}, "sites": [["Mn", "4a", 0, 0, 0], ["Ni", "4c", 0.25, 0.25, 0.25], ["Sb", "4b", 0.5, 0.5, 0.5]], "relaxed_in": "r²SCAN", "starting_structure": "a measured one from the Crystallography Open Database"}, "notes_on_the_results": {"notes": ["Sound, from the elastic constants by the DFT code's r²SCAN: in a polycrystal 4.93 km/s lengthwise and 2.71 in shear, from a bulk modulus of 111 GPa, a shear modulus of 56.2 GPa and a density of 7.65 g/cm³. Its acoustic impedance is 37.7 MRayl.", "The three waves' speeds in km/s are 4.83, 2.80 and 2.80 along a. Over all directions they range from 2.57 to 5.00.", "Debye temperature: 349 K, from a mean speed of 3.02 km/s, which is over the single crystal's directions and weights the slowest waves most.", "Cahill's model gives 0.79 W/(m K) at 300 K for the conductivity that its lattice would have as a glass, which is roughly the least that it could have.", "In r²SCAN it is a metal, whose electrons carry and scatter heat, so Slack's estimate is left out."]}, "run_times": {"this_calculation": ["r²SCAN relaxation in a fixed cell for the elastic constants, 3 runs (3 atoms, 18×18×18 k-mesh, spin-polarised): from 12 s (1 step) to 3.2 min (4 steps) on 16 vCPUs (AMD EPYC), summing to 5.2 min."]}}